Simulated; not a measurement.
{"formula": "BiCmI6", "space_group": "C2", "property": "effective masses", "method": {"name": "r²SCAN+rVV10 without spin–orbit coupling or phonons, as the bare bands' conductivity masses, averaged over each edge's carriers at 300 K", "program": "The DFT code and BoltzTraP2 26.3.1", "known_error": "We have no test on magnets or on bands as narrow as its electrons', whose masses depend strongly on the functional, and whose real carriers often hop as small polarons."}, "notes": ["The layers lie in the ab plane.", "A carrier's mass is the harmonic mean over directions.", "The distance to the next band is the least at one k-point, among the states within 0.1 eV of the edge.", "A density-of-states mass is that of one band with both spins which would hold as many carriers.", "The moments are held in their order, which a real crystal may have lost at 300 K. Another order, even of nearly the same energy, can halve or double a heavy mass.", "Values are capped at 50 mₑ. A heavier mass is only rough, and the interpolation's noise can make it far too light.", "In reality an actinide's 5f bands are much changed by spin–orbit coupling and by correlation, which are left out, so the figures for any edge that is made of them are only a rough guide.", "Coordinates of k are in the reciprocal axes of the conventional cell.", "The remaining notes are on the crystal's structure and ground state.", "Nearly all the compounds of Cm from which the hull is built are copies of like elements' compounds, so a missing competing phase is likelier than usual.", "Without spin–orbit coupling, the gap in r²SCAN+rVV10 of a compound of Pb, Bi or Po can be far wider than the real one, as it is in PbTe and Bi₂Te₃.", "With spin–orbit coupling a gap in r²SCAN+rVV10 is usually too narrow, so it needn't be nearer the real one than the gap without.", "r²SCAN+rVV10 can choose the wrong magnetic order, or give one to a crystal that really has none."], "caution": "Some of these results are doubtful; see the notes after them.", "values": {"electron_mass_mₑ": 26, "electron_masses_by_direction_mₑ": {"at 4° from a": 18, "along b": 21, "at 4° from the normal to the ab plane": "over 50"}, "electron_mass_within_layers_mₑ": 19, "electron_density_of_states_mass_mₑ": 11, "effective_density_of_conduction_states_at_300_K_per_cm3": 9.3e+20, "conduction_bottom_at": "near k = (0.67, 0, −0.2)", "distance_to_the_next_conduction_band_of_its_spin_eV": 0.01, "distance_to_the_conduction_bottom_of_the_other_spin_eV": 0.3, "hole_mass_mₑ": 1.7, "hole_masses_by_direction_mₑ": {"at 9° from the normal to the ab plane": 0.97, "at 9° from a": 2.1, "along b": 3.7}, "hole_mass_within_layers_mₑ": 2.6, "hole_density_of_states_mass_mₑ": 2.0, "effective_density_of_valence_states_at_300_K_per_cm3": 7.3e+19, "valence_top_at": "Γ", "distance_to_the_next_valence_band_of_its_spin_eV": 0.0, "distance_to_the_valence_top_of_the_other_spin_eV": 0.14}, "structure": {"cell": {"a": 7.597, "b": 13.149, "c": 7.433, "beta": 109.73}, "sites": [["Bi", "2a", 0, 0, 0], ["Cm", "2a", 0, 0.3333, 0], ["I", "4c", 0.246, 0.1669, 0.2577], ["I", "4c", 0.2482, 0.3348, 0.7461], ["I", "4c", 0.2482, 0.9984, 0.7463]], "relaxed_in": "r²SCAN+rVV10", "starting_structure": "a guess, made by putting other elements into another crystal's structure, with its cell estimated from like compounds, by learned potentials and a fit to DFT's volumes"}, "ground_state": {"method": "r²SCAN+rVV10", "program": "dft", "energy_above_hull_meV_per_atom": 9, "magnetic_order": "ferromagnetic", "kind_of_order_is_decided_in_this_method": false}, "notes_on_the_results": {"notes": ["Electrons, whose edge lies at a point near k = (0.67, 0, −0.2): 18.3 mₑ at 4° from a, 20.6 along b and 89 at 4° from the normal to the ab plane, with a harmonic mean of 26.2. Within the layers the mass runs from 18.3 mₑ along a to 20.6 along b, with a harmonic mean of 19.4. Their density-of-states mass, that of one band with both spins which would hold as many carriers as all their valleys do, is 11.1 mₑ. At the edge's own wavevector, the next band of its spin lies 0.05 eV higher. Among the states within 0.1 eV of the edge, that vertical distance falls to about 0.01 eV. The other spin's edge lies about 0.30 eV higher.", "HSE06 puts the conduction bottom at zone-boundary point k = (0.5, 0.5, −0.5), so the electrons' masses may differ from these.", "HSE06 puts the valence top near k = (0.25, 0, −0.06), so the holes' masses may differ from these.", "The remaining notes are on the crystal's structure and ground state.", "The magnetic order is undecided, since the lowest states are too close to rank with confidence. The spins lie 7.4 Å or more apart and hardly couple, so they would be paramagnetic at all but the lowest temperatures.", "The gap depends on the order: in r²SCAN+rVV10 and on the same k-points, another state, with opposed spins and no net moment, has a gap that is 0.11 eV wider."]}, "run_times": {"this_property": ["r²SCAN+rVV10 single point with band energies, 7 runs (8 atoms, 180 k-points, spin-polarised): from 66 s (bands at 1 k-point) to 3.2 min (bands at 320 k-points) on 16 vCPUs, summing to 14 min.", "BoltzTraP2, band interpolation and Boltzmann transport (8 atoms, 20 bands, 587 irreducible k-points): 44 s on 4 vCPUs (AMD EPYC).", "Together these used 3.8 vCPU-hours."]}}